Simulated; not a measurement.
{"property": "binding energies and charge levels of a defect pair", "host": "zinc-blende GaAs", "formula": "GaAs", "space_group": "F-43m", "defect": "Si on a site of As next to Sn on a site of Ga", "symbol": "Si_As–Sn_Ga", "method": "The defects' values and the gaps are calculated by DFT, and not measured. The main ones are the hybrid HSE06's, with r²SCAN's beside them where those were obtained. The program is the DFT code, a plane-wave PAW code, at 420 eV, with one mean-value k-point in each supercell. In every functional the cell is held at r²SCAN's lattice, and the host's sites and the distances between them are r²SCAN's. At each charge r²SCAN relaxed many starts in the small cell (sites, bonds made or broken, spins and random moves), and the best of those in the main cell. HSE06 then relaxed the best few at the charges that might be stable, with further starts where a carrier might settle on one atom. In the main cell the lowest states' energies add r²SCAN's change from that k-point to a 2×2×2 mesh. Charged cells have Kumagai and Oba's correction (Phys. Rev. B 89, 195205), by our own code, with the static permittivity. Band edges are the perfect crystal's in the same functional, a hybrid's from a coarse mesh plus r²SCAN's change to a fine one, and they aren't shifted to the measured gap. As a check of the size, r²SCAN's lowest structures were relaxed again in the large cell. There is no spin–orbit coupling, dispersion term or vibrational energy. Each run's spin is collinear and fixed. Open shells with no net spin were tried only on dangling bonds in a covalent crystal, or where some moments had turned over by themselves. Holes on separate anions were mostly tried only with parallel spins, so their net spin is undecided.", "known_error": "Against 60 measured levels of pairs, most of them in Si and none a deep one in an oxide, this method's HSE06 missed by 0.09 eV on average and by at most 0.42, so close levels or spins may be in the wrong order, and 14 of the 60 came out metastable or at or beyond a band's edge. Against 18 measured binding energies HSE06 missed by 0.21 eV on average and by at most 0.74, nearly always binding too strongly. Other functionals' values weren't checked against measurements. Levels in wide-gap oxides and nitrides are probably less sure, since they move with the share of exact exchange. The large cell moved about 95% of r²SCAN's levels and bindings by 0.09 eV or less, though it tends to move a layered host's further. Searching 61 defects again, with three times the random moves, found a lower state in HSE06 for 5 of them, by 0.2 to 0.5 eV, and at 7 of 183 stable charges.", "definitions": "The two parts are nearest neighbours of their kinds of site, and an interstitial lies beside its partner or on an atom beside it. A binding energy is the separate parts' energy less the pair's, so it's positive where they attract. At a fixed charge the parts share it in the cheapest way that their counted states allow, which may leave a hole (h⁺) or an electron (e⁻) to the crystal. At a given Fermi level each has its own stable charge, and electrons come and go at that level. A neutral defect is the lowest of its neutral state and its charged ones with their carriers given to the crystal, at the band's edge or self-trapped. Each charge has the lowest sites, shape and spin that were found for it, so a level may join states on unlike sites. Levels are thermodynamic. Stable charges, structures and unlabelled values are HSE06's. A level at or just beyond an edge is of a localised state, and may lie inside the real gap, above all where HSE06's is too narrow. Another functional's values are for the same charges, from its own valence band, and may lie outside its own gap. They're left out where no such state was obtained in it, or its lowest isn't counted. A state isn't counted if a carrier has over 30% of its weight spread on the far half of the atoms, so shallow, hydrogen-like levels are missing, and such a donor or acceptor shows as charged across the gap. Nor is one in which the host breaks down at an extreme charge, by joining its anions with more holes than the parts bring or by further atoms leaving their sites, though most that have a milder charge's shape do count, as do most pairs with v_O at +2. Such states weren't searched in full. A state's energy is its cell's less the perfect cell's, with its electrons exchanged at the valence band's top and no reservoir for its atoms. Its nearest atoms are in Å from its middle. An atom's moment is the spin in its share of the cell, which can be a neighbour's dangling bond's. A small v is a vacancy.", "notes_with_values_in_HSE06_unless_they_name_another_method": [], "band_gap_eV": {"HSE06": 1.35, "r2SCAN": 0.96}, "binding_energies": {"at_fixed_charge": [{"reaction": "Si_As(-1) + Sn_Ga(+1) → Si_As–Sn_Ga(0)", "binding_eV": {"HSE06": 0.54, "r2SCAN": 0.51, "r2SCAN_in_the_large_cell": 0.51}}], "by_fermi_level_in_HSE06": [{"fermi_level": "the valence band's top", "reaction": "Si_As(-1) + Sn_Ga(+1) → Si_As–Sn_Ga(0)", "binding_eV": {"HSE06": 0.54}}, {"fermi_level": "mid-gap", "reaction": "Si_As(-1) + Sn_Ga(+1) → Si_As–Sn_Ga(0)", "binding_eV": {"HSE06": 0.54}}, {"fermi_level": "the conduction band's bottom", "reaction": "Si_As(-1) + Sn_Ga(+1) → Si_As–Sn_Ga(0)", "binding_eV": {"HSE06": 0.54}}], "between_neutral_defects_in_HSE06": {"binding_eV": {"HSE06": 1.89}, "with_their_carriers_in_the_crystal": ["Si_As(-1)", "Sn_Ga(+1)"]}, "further_apart_in_r2SCAN": {"charge": 0, "about": "Some pairings beyond nearest neighbours, on the nearest pair's kinds of site, each relaxed once at its spin, with no search. A negative energy means that it's bound more strongly.", "pairings": [{"sites_apart_Å": 4.7, "energy_above_the_nearest_pair_eV": {"r2SCAN": 0.27}}]}}, "stable_charges_in_HSE06": [0], "charge_transition_levels": [], "parts_alone": {"Si_As": {"stable_charges_in_HSE06": [-1], "charge_transition_levels": []}, "Sn_Ga": {"stable_charges_in_HSE06": [1], "charge_transition_levels": []}}, "states": [{"method": "HSE06, with r²SCAN's change to the finer mesh in its energy", "charge": 0, "stable_for_fermi_levels_eV": [0.0, 1.35], "net_spin_μB": 0, "structure": "One Si lies on a 4-fold site of As, with 3 Ga at 2.38 Å and 1 Sn at 2.53 Å. One Sn lies on a 4-fold site of Ga, with 1 Si at 2.53 Å and 3 As at 2.60 Å. Those two atoms are 2.53 Å apart.", "energy_eV": {"HSE06": 1977.795}, "of_which_Kumagai_Oba_correction_eV": 0, "nearest_atoms": ["Si 0.73 0.73 0.73", "Sn -0.73 -0.73 -0.73", "Ga 2.05 2.04 -0.76", "Ga -0.76 2.04 2.05", "Ga 2.05 -0.76 2.05", "As -2.27 -2.27 0.70", "As 0.70 -2.27 -2.27", "As -2.27 0.70 -2.27"]}], "search": {"charges_tried": [-2, -1, 0, 1, 2], "r2SCAN_relaxations_in_the_small_cell": 208, "r2SCAN_relaxations_in_the_main_cell": 10, "HSE06_relaxations": 1}, "host_crystal": {"lattice": "relaxed in r²SCAN", "primitive_cell_Å": ["2.8335 -2.8335 0.0000", "-2.8335 0.0000 -2.8333", "2.8335 2.8335 0.0000"], "atoms_Å": ["Ga 0.0000 0.0000 0.0000", "As 1.4167 -1.4167 -1.4167"], "static_permittivity_in_r2SCAN_xx_yy_zz": [13.6, 13.6, 13.6], "supercells": {"small": {"atoms": 64, "nearest_image_Å": 11.3}, "main": {"atoms": 216, "nearest_image_Å": 17.0, "matrix": [[3, 6, 3], [3, 0, 3], [3, 0, -3]], "k_point": [0.23, -0.23, -0.25]}, "large": {"atoms": 440, "nearest_image_Å": 23.7}}}, "run_times": ["search of many r²SCAN relaxations, four at a time, in the small cell, 9 runs (64 atoms): 625 to 2,012 s each on 16 vCPUs (AMD EPYC).", "r²SCAN relaxation, in the main cell: 72 s on 32 vCPUs (AMD EPYC).", "r²SCAN relaxation, in the main cell, 11 runs: 6 to 17 s each on one H100.", "HSE06 band edges, in the primitive cell (2 atoms): 15 s on 32 vCPUs (AMD EPYC).", "r²SCAN band edges, in the primitive cell, 2 runs (2 atoms): 6 to 25 s each on 32 vCPUs (AMD EPYC).", "HSE06 relaxation, in the main cell, 2 runs: 16 to 18 s each on one H100.", "r²SCAN single point, in the main cell on 2×2×2 k-points: 273 s on 32 vCPUs (AMD EPYC).", "r²SCAN single point, in the main cell on 2×2×2 k-points, 4 runs: 10 to 12 s each on one H100.", "r²SCAN single point, in the main cell: 5 s on one H100.", "r²SCAN relaxation, in the large cell, 2 runs: 14 to 16 s each on one H100."]}